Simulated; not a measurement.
{"formula": "Cu5Zn2Ga2", "space_group": "C2/m", "property": "plasma frequency and Fermi velocity", "method": {"name": "r²SCAN", "program": "The DFT code and BoltzTraP2 26.3.1", "known_error": "In our tests on 28 metals, its plasma frequencies missed the measured ones by 13% in the median and were mostly too high, most of all in the magnets Fe and FeSn, at 1.7 and 2.6 times the measured."}, "notes": ["BoltzTraP2 interpolated the bands from 4016 irreducible k-points. The sums over the Fermi surface are at 300 K, without spin–orbit coupling. The plasma frequency is Drude's, unscreened. All electrons are taken to have one mean free path λ, which isn't calculated. Correlations that make electrons heavier are left out."], "structure": {"cell": {"a": 12.191, "b": 4.077, "c": 4.977, "beta": 106.59}, "sites": [["Cu", "2a", 0, 0, 0], ["Cu", "4i", 0.2068, 0, 0.2847], ["Cu", "4i", 0.3909, 0, 0.0691], ["Zn", "4i", 0.4129, 0, 0.5999], ["Ga", "4i", 0.172, 0, 0.7562]], "relaxed_in": "r²SCAN", "starting_structure": "a calculated one from the Alexandria database"}, "values": {"plasma_frequency_eV": 7.05, "rms_fermi_velocity_1e5_m_per_s": 9.73, "resistivity_times_mean_free_path_1e-16_ohm_m2": 10.1, "lowest_plasma_frequency_eV": 6.1, "highest_plasma_frequency_eV": 7.91, "resistivity_times_mean_free_path_along_best_axis_1e-16_ohm_m2": 8.39, "resistivity_times_mean_free_path_along_worst_axis_1e-16_ohm_m2": 13.1}, "ground_state": {"method": "r²SCAN", "program": "dft", "energy_above_hull_meV_per_atom": 46, "magnetic_order": "none"}, "notes_on_the_results": {"notes": ["The plasma frequency is 7.91 eV along b, 7.01 at 20° from the normal to the ab plane and 6.10 along [10−1], with a root mean square of 7.05. On their own k-mesh, these sums have 0.26 states per eV and atom at the Fermi level.", "The resistivity times λ is 8.39 × 10⁻¹⁶ Ω m² along b, 9.82 at 22° from the normal to the ab plane and 13.1 at 2° from [10−1], with a harmonic mean of 10.1."]}, "run_times": {"this_property": ["r²SCAN single point with band energies, 10 runs (9 atoms, 392 k-points): from 9 s (bands at 165 k-points) to 27 s (bands at 1,234 k-points) on 16 vCPUs (AMD EPYC), summing to 3.1 min.", "BoltzTraP2, band interpolation and Boltzmann transport, 3 runs (9 atoms, 5 bands): from 9 s (165 irreducible k-points) to 15 s (1,234 irreducible k-points) on 4 vCPUs (AMD EPYC), summing to 34 s.", "BoltzTraP2, band interpolation and Boltzmann transport (9 atoms, 5 bands, 4,016 irreducible k-points): 45 s on 32 vCPUs (AMD EPYC).", "Together these used 76 vCPU-minutes."]}}